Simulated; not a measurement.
{"formula": "FrNiP", "space_group": "P-1", "property": "band gap", "method": {"name": "HSE06, without phonons or spin–orbit coupling, but for the values that name the coupling", "program": "dft", "known_error": "In our tests HSE06 closed several narrow gaps, of up to 0.3 eV, and an optical one of 0.75 eV. A zero can also be false where the real crystal has a lower symmetry."}, "notes": ["The remaining notes are on the crystal's structure and ground state.", "The crystal's structure is within 0.1 Å of space group C2/m.", "Nearly all the compounds of Fr from which the hull is built are copies of like elements' compounds, so a missing competing phase is likelier than usual."], "caution": "The crystal's structure or ground state is in some doubt; see the notes after the results.", "values": {"band_gap_eV": 0.0, "band_gap_with_spin_orbit_eV": 0.0}, "structure": {"cell": {"a": 4.043, "b": 4.044, "c": 11.698, "alpha": 83.72, "beta": 96.03, "gamma": 80.13}, "sites": [["Fr", "2i", 0.1039, 0.3991, 0.224], ["Ni", "2i", 0.2051, 0.7049, 0.5], ["P", "2i", 0.3353, 0.1639, 0.5725]], "relaxed_in": "r²SCAN+rVV10", "starting_structure": "a guess, made by putting other elements into another crystal's structure, with its cell estimated from like compounds, by learned potentials and a fit to DFT's volumes"}, "ground_state": {"method": "r²SCAN+rVV10", "program": "dft", "energy_above_hull_meV_per_atom": 6, "band_gap_eV": 0.0, "band_gap_with_spin_orbit_eV": 0.0, "magnetic_order": "none"}, "notes_on_the_results": {"notes": ["When HSE06 is made self-consistent with spin–orbit coupling, there is still no gap.", "The remaining notes are on the crystal's structure and ground state.", "The crystal's relaxation moved far from the starting structure."]}, "run_times": {"this_property": ["HSE06 single point with band energies (6 atoms, 98 k-points, bands at 14 k-points): 45 s on 16 vCPUs (Intel Xeon).", "r²SCAN+SOC single point with band energies (6 atoms, 192 k-points, with a search for the band edges over many further k-points): 11 min on 16 vCPUs (Intel Xeon).", "HSE06+SOC single point with band energies (6 atoms, 98 k-points, bands at 4 k-points): 4.7 h on 32 vCPUs (Intel Xeon).", "r²SCAN single point (6 atoms, 50 k-points): 20 s on 4 vCPUs (Intel Xeon).", "r²SCAN single point (6 atoms, 576 k-points): 16 s on 16 vCPUs (AMD EPYC).", "r²SCAN single point with band energies (6 atoms, 270 k-points, bands at 610 k-points): 34 s on 16 vCPUs (Intel Xeon).", "Together these used 153 vCPU-hours."]}}